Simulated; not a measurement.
{"formula": "KAg5S3", "space_group": "P-62c", "property": "point defect", "of": {"defect": "N on S's site", "site": ["S", "6h", 0.449, 0.2239, 0.25]}, "method": {"name": "r²SCAN supercell at one k-point, searched from several starting structures in PBEsol, corrected for its size, and set against HSE06's band edges", "program": "VASP 6.6.1, with our DFT code for the band edges and the permittivity, and pydefect 0.10.1 for the correction", "known_error": "Twenty-four acceptors' levels were 0.26 eV from measured ones on average, and mostly too deep; formation energies were 0.5 eV off for Schottky and Frenkel pairs, nearly all in halides, and a like calculation of neutral oxygen vacancies was 0.8 eV off."}, "notes": ["Charges from +1 to −1 were calculated, in a supercell of 108 atoms whose images lie 13.4 Å apart. There, at one mean-value k-point, away from Γ, VASP relaxed twelve defect structures with PBEsol, and then, with r²SCAN, the best at each charge that the defect held. A relaxation stops, often at its first step in the second functional, once it is predicted to gain under 4 meV more in the first or 8 meV in the second, and that gain is counted. One that runs out of steps may have up to 50 meV left. The size correction (after Kumagai and Oba) uses a static permittivity of 8.8 to 10.4 by axis. Of three sites it is on the one that is lowest at a charge of −1, by 0.00 and 0.02 eV in PBEsol. Its other charges were started only there, and on another site its levels may differ.", "Aligned by the mean electrostatic potential, HSE06's valence-band top lies 0.45 eV below r²SCAN's, and its conduction-band bottom 0.03 eV below r²SCAN's, whose gap is 0.79 eV with the supercell's settings. Unless it is said below, a deep level stays put while those edges move, so its depth changes by that edge's shift.", "N₂ is taken as no richer than at 1000 K and 1 bar, and all else is at 0 K.", "The remaining notes are on the crystal's structure and ground state.", "r²SCAN puts Cu's and Ag's filled d levels too high, so such a compound's gap is typically 0.6 to 1.1 eV too narrow, and can close."], "structure": {"cell": {"a": 13.358, "c": 7.929}, "sites": [["K", "2a", 0, 0, 0], ["K", "4f", "1/3", "2/3", 0.0006], ["Ag", "6g", 0.475, 0, 0], ["Ag", "6h", 0.3085, 0.0036, 0.25], ["Ag", "6h", 0.3574, 0.3579, 0.25], ["Ag", "12i", 0.1541, 0.8208, 0.0004], ["S", "6h", 0.0895, 0.8728, 0.25], ["S", "6h", 0.1167, 0.5397, 0.25], ["S", "6h", 0.449, 0.2239, 0.25]], "relaxed_in": "r²SCAN", "starting_structure": "a measured one from the Crystallography Open Database"}, "values": {"host_band_gap_eV": 1.21, "stable_charges": [1, 0, -1], "transition_levels": [{"charges": "+1/0", "above_valence_band_eV": 0.04, "below_conduction_band_eV": 1.16}, {"charges": "0/-1", "above_valence_band_eV": 0.96, "below_conduction_band_eV": 0.24}], "formation_energy_with_fermi_level_at_valence_band_top_eV": {"+1": 4.26, "0": 4.3, "-1": 5.26}, "formation_energy_with_fermi_level_in_mid_gap_eV": 4.3, "growth_for_these_energies": {"favours_the_defect": "most", "chemical_potentials_from_elements_at_0_K_eV": {"N": -1.03, "S": -0.61}, "in_equilibrium_with": ["elemental Ag", "N₂ gas at 1000 K and 1 bar", "solid K₂Ag₄S₃ from the Materials Project"]}, "unpaired_electrons": {"+1": 0, "0": 1, "-1": 0}, "capture_of_a_carrier": {"charge_before": -1, "captures": "hole", "zero_phonon_line_eV": 0.97, "relaxation_energy_eV": 0.39, "mean_phonon_energy_meV": 18, "huang_rhys_factor": 22.0, "classical_barrier_to_nonradiative_capture_eV": 0.21, "emission_peak_if_radiative_eV": 0.58, "emission_width_at_300_K_eV": 0.34}}, "ground_state": {"method": "r²SCAN", "program": "our DFT code", "energy_above_hull_meV_per_atom": 0, "magnetic_order": "none"}, "notes_on_the_results": {"notes": ["At a charge of −1, it has 4 Ag at 2.13 to 2.30 Å and 2 K at 2.95 Å, where S had 4 Ag at 2.40 to 2.62 Å and 2 K at 3.21 Å, and lies 0.3 Å off the site. At a charge of 0, with one unpaired electron and 67% of the atoms' spin on one N, it has 4 Ag at 2.10 to 2.20 Å, where S had 4 Ag at 2.40 to 2.62 Å and 2 K at 3.21 Å (of which 2 K are now 3.61 Å away), and lies 0.8 Å off the site. At a charge of +1, it has 1 S at 1.80 Å and 4 Ag at 2.12 to 2.77 Å, where S had 4 Ag at 2.40 to 2.62 Å and 2 K at 3.21 Å (of which 2 K are now 4.92 Å away), and lies 2.0 Å off the site.", "At a charge of −1 the defect can capture a hole from the valence-band top, which frees 0.97 eV. The atoms then move, by 5.5 amu^½ Å in mass-weighted distance, and give 0.39 eV to phonons, so the emission peaks at 0.58 eV. Of that relaxation, 0.07 eV is the correction for the cell's size, mostly for the ions' polarisation beyond it. The motion and its forces are only those within the cell. By the forces that set off that motion, the phonons' mean energy is 18 meV, and so the Huang–Rhys factor is 22. That makes the band 0.20 eV wide at half its height in the cold, and 0.34 eV at 300 K. The two states' parabolas cross 0.21 eV up, which is the classical barrier to capture without light. Any error in HSE06's gap passes into these energies. Stiff modes rule the phonons' mean energy, so the Huang–Rhys factor is a lower bound. In our tests in GaN, this method's emission peaks were 0.15 to 0.9 eV too low.", "The level (+1/0) lies inside r²SCAN's own valence band, and would leave the gap if it moved with that edge to HSE06's. The level (+1/0) lies so near the valence-band top that the charge +1 may not be stable. At a charge of +1 it has moved so far that it is really an interstitial beside a vacancy. Only the nearest neighbours are listed, so longer bonds may be left out."]}, "run_times": {"this_property": ["Our DFT code, r²SCAN single point (54 atoms, 12 k-points): 67 s on 4 vCPUs (Intel Xeon).", "Our DFT code, HSE06 single point, 2 runs (54 atoms, 12 k-points): 7.3 to 8.2 min each on 32 vCPUs (Intel Xeon).", "Our DFT code, r²SCAN single point with band energies (54 atoms, 36 k-points, bands at 4 k-points): 53 s on 16 vCPUs (Intel Xeon).", "Our DFT code, r²SCAN DFPT Γ-point phonons, permittivity and Born charges with their ground state (54 atoms, 36 k-points, 96-point k-mesh for the density and further k-points of its own for the field's response): 31 min on 16 vCPUs (Intel Xeon).", "pydefect, finite-size charge corrections, 12 runs: 2 to 4 s each on 4 vCPUs (AMD EPYC), summing to 30 s.", "Its runs, timed or not, include those on the perfect crystal, and any on an element, but not those behind its hull of competing phases."]}}